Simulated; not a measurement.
{"conductor": "NiSi (MnP type)", "space_group": "Pnma", "boundary": "(101) twin boundary", "disorientation_deg": 85, "guest": "N as an interstitial", "series": ["The resistance that guests add to the (101) twin boundary of NiSi (MnP type)", "The resistance that N adds to conductors' grain boundaries"], "method": "Landauer transmission at zero bias between two semi-infinite perfect crystals, from plane-wave PAW DFT in our DFT code, in r²SCAN, PBEsol and LAK (the meta-GGA of Lebeda, Aschebrock and Kümmel), all on one structure. The junction's potential comes from a slab of 425 atoms, with about 15 Å or more of each crystal, k-points that span 38 Å or more, a Gaussian smearing of 0.1 eV and no search for lower electronic states. Each crystal's potential comes from a bulk run of its own. The plane waves fade out smoothly around 510 eV in r²SCAN, 480 eV in PBEsol and 570 eV in LAK. The conductance per area, G, is averaged over the electrons' energies at 300 K, with the atoms at rest, and is summed over 294 inequivalent k-points in r²SCAN, which the program refined. With G₁ and G₂ the perfect crystals' ballistic conductances, the specific resistance is 1/G − (1/G₁ + 1/G₂)/2, a formula that takes the arriving electrons' directions to be randomised. 1 fΩ m² is 10⁻¹⁵ Ω m². Those sizes and methods are of the cell with 0.99 guests per nm². The clean boundary has the same cutoffs, in its own repeat.", "structure_found_by": "The clean boundary is flat, ordered and at 0 K. 978 trials on interatomic potentials, ranked by the learned potential PET-MAD, proposed its forms, at the crystal's own composition. r²SCAN relaxed the best in a periodic bicrystal, whose boundaries are about 13 Å apart, and this is the lowest that ended soundly, or the simplest that ties with it. It was then set between two perfect crystals at r²SCAN's lattice, which were held at the offset of that bicrystal's grains, and r²SCAN relaxed the 20 Å between them again, in a slab with about 7 Å or more of each. At 0.99 guests per nm², a learned potential proposed the guest's sites, r²SCAN relaxed 8 of them, and the lowest sound one was taken. Every cell was relaxed as a bicrystal with guests at one of its two boundaries, whose grains could part and slide, and then between perfect crystals as the clean one was. The guests are an ordered array, and not a random one. The dilute guest had no moment over 0.1 μB, so no cell has spin.", "tests": "On 15 ordered grain boundaries in 11 conductors, 25 Å of each crystal in the slab changed the resistance by at most 0.5%. Relaxing a region about 10 Å thicker around each of those boundaries changed its resistance by at most 2%. As a second code, SIESTA with TBtrans repeated 200 of our smaller ordered boundaries in PBEsol, on the same structures and by the same formula. Of those, 95 had a guest, and 183 were drawn at random. It gave no result on 2 more. Our DFT code's whole resistance differed from SIESTA's by a median 1.3%, and by at most 20%. In seven null tests, in which the guest was the host's own atom in a shaken supercell, the resistance came within 1.5% of the clean boundary's, and our margin for a real change is twice that. Without the refined run, what the guests add in the main method moved by a median 0.2% of the clean boundary's resistance, and by at most 3%, in 51 cells of 19 cases. A null test at copper's coherent twin was then 3.6% off, so without that run the margin is 7% at a boundary that reflects under a tenth.", "lab_check": "We found no usable measurement of what a known amount of an impurity adds to a boundary's resistance. On elemental metals' clean boundaries this method missed its lab check, as in earlier studies, since real polycrystals resisted up to several times as much.", "doubts": ["Some of these results are doubtful; see the notes after them."], "the_dilute_site": {"about": "In r²SCAN, PBEsol and RPBE, on r²SCAN's structures, scaled to each method's lattice, at a fixed length and at 0 K. A negative energy favours the boundary over the guest's lowest such site in the bulk. In 20 tests, twice the area moved such an energy by about 0.04 eV on average (3 to 6% of the mean size), and by 0.2 eV at most. The lab check above isn't of these energies.", "sort": "an added atom", "distance_from_the_boundary's_plane_A": 1.7, "segregation_energy_eV": {"r²SCAN": -1.63, "PBEsol": -1.54, "RPBE": -1.48}}, "by_coverage": [{"guests_per_nm2": 0.99, "guests'_spacing_along_their_rows_and_between_those_A": [10.1, 10.0], "doubts": ["Some of these results are doubtful; see the notes after them."], "results": {"r²SCAN": {"specific_resistance_fOhm_m2": 2.38, "conductance_per_fOhm_m2": 0.2511, "perfect_crystal's_ballistic_conductance_per_fOhm_m2": 0.624, "percent_of_channels_reflected": 59.8, "program's_estimate_of_the_k_sum's_error_in_the_conductance_percent": 0.8}, "PBEsol": {"specific_resistance_fOhm_m2": 2.27, "conductance_per_fOhm_m2": 0.2595, "perfect_crystal's_ballistic_conductance_per_fOhm_m2": 0.632, "percent_of_channels_reflected": 58.9, "program's_estimate_of_the_k_sum's_error_in_the_conductance_percent": 0.8}, "LAK": {"specific_resistance_fOhm_m2": 2.5, "conductance_per_fOhm_m2": 0.2426, "perfect_crystal's_ballistic_conductance_per_fOhm_m2": 0.618, "percent_of_channels_reflected": 60.8, "program's_estimate_of_the_k_sum's_error_in_the_conductance_percent": 0.7}}, "clean_boundary's_specific_resistance_fOhm_m2": {"r²SCAN": 1.68, "PBEsol": 1.61, "LAK": 1.75}, "added_resistance_fOhm_m2": {"r²SCAN": 0.7, "PBEsol": 0.67, "LAK": 0.75}, "added_as_percent_of_the_clean": {"r²SCAN": 42, "PBEsol": 41, "LAK": 43}, "agreement": "All 3 methods with a value have it raise the resistance, by 41% to 43%.", "in_r²SCAN": {"guest's_neighbours_within_1.25_times_its_shortest_bonds_A": {"Si": [1.81, 1.81, 1.89, 1.97]}, "widening_over_the_clean_boundary_A": 0.05, "grains'_slide_from_the_start_A": 0.06, "largest_change_in_a_distance_under_3.5_A_from_the_start_A": 0.02, "guest's_Bader_charge_e": -2.44}, "notes_on_the_results": {"doubts": ["In r²SCAN and PBEsol and LAK this cell or the clean one lacks the second, refined self-consistent run, so their difference is less sure."]}}], "the_boundary": {"about": "In r²SCAN, for the clean boundary in the periodic bicrystal. A bond joins unlike atoms within 2.94 Å. An atom is disturbed if its neighbours lie, as a root mean square, over a tenth of the shortest bond from their places in either grain.", "lattice_constants_A": [5.111, 3.345, 5.569], "energy_J_m2": 0.573, "excess_volume_A3_per_A2": 0.15, "repeat's_area_A2": 50.6, "the_boundary's_plane_is": "a glide plane", "disturbed_atoms_per_nm2": 39.6, "net_bonds_missing_per_nm2": 7.9, "shortest_distances_A": {"bicrystal": {"Ni–Ni": 2.54, "Ni–Si": 2.23, "Si–Si": 2.62}, "bulk": {"Ni–Ni": 2.64, "Ni–Si": 2.26, "Si–Si": 2.65}}}, "structure_at_0.99_guests_per_nm2": {"guest's_place_among_the_atoms_between_counted_from_0": 75, "repeat_in_the_plane_A": [[6.6893, 7.5588, 0.0], [-6.6893, 7.5588, 0.0]], "lower_crystal": {"fills_the_heights_below_A": 3.57, "vectors_A": [[3.3447, 0.0, 0.0], [0.0, 7.5588, 0.0], [0.0, -3.4559, 3.7655]], "atoms_A": [["Ni", 5.851, 11.928, 5.52], ["Ni", 7.524, 8.202, 5.462], ["Ni", 7.524, 6.975, 7.805], ["Ni", 5.851, 10.702, 7.863], ["Si", 5.851, 8.853, 3.884], ["Si", 7.524, 10.412, 6.303], ["Si", 7.524, 10.051, 9.441], ["Si", 5.851, 8.492, 7.022]]}, "atoms_between_A": [["Si", -0.832, 1.295, 3.893], ["Si", -0.843, 8.854, 3.88], ["Si", -4.177, 8.854, 3.88], ["Si", 2.501, 8.854, 3.893], ["Ni", 0.842, 2.87, 4.05], ["Ni", 0.827, 10.428, 4.05], ["Ni", -2.51, 10.433, 4.047], ["Ni", -2.51, 2.867, 4.044], ["Ni", -0.84, 6.599, 4.091], ["Ni", 5.856, 6.604, 4.097], ["Ni", 2.502, 6.604, 4.097], ["Ni", -4.18, 6.599, 4.091], ["Ni", -5.826, 8.208, 5.477], ["Ni", 0.805, 8.208, 5.477], ["Ni", -2.51, 8.204, 5.46], ["Ni", 4.179, 8.196, 5.471], ["Ni", -0.833, 4.351, 5.51], ["Ni", -0.839, 11.933, 5.521], ["Ni", 2.508, 4.375, 5.521], ["Ni", 2.502, 11.909, 5.51], ["Si", 0.828, 5.949, 5.67], ["Si", 0.841, 13.507, 5.67], ["Si", 4.179, 5.946, 5.667], ["Si", -2.51, 5.937, 5.655], ["Si", 0.858, 2.861, 6.325], ["Si", 0.811, 10.42, 6.325], ["Si", -2.51, 10.424, 6.314], ["Si", -2.51, 2.846, 6.309], ["Si", -0.818, 0.916, 7.02], ["Si", 2.487, 8.474, 7.02], ["Si", -0.869, 8.514, 7.055], ["Si", -4.152, 8.514, 7.055], ["Si", -0.855, 5.365, 7.614], ["Si", -4.165, 5.365, 7.614], ["Si", -0.833, 12.975, 7.648], ["Si", 2.502, 5.416, 7.648], ["Ni", -2.51, 6.959, 7.771], ["Ni", 4.179, 6.976, 7.788], ["Ni", 0.783, 6.978, 7.802], ["Ni", -5.803, 6.978, 7.802], ["Ni", -0.832, 3.105, 7.87], ["Ni", 2.501, 10.664, 7.87], ["Ni", -0.866, 10.715, 7.913], ["Ni", 2.535, 3.156, 7.913], ["Ni", 0.799, 4.741, 9.151], ["Ni", 0.87, 12.3, 9.151], ["Ni", -2.51, 4.685, 9.175], ["Ni", 4.179, 4.825, 9.244], ["Ni", -0.79, 0.908, 9.274], ["Ni", 2.459, 8.466, 9.274], ["Ni", -0.944, 8.505, 9.337], ["Ni", -4.076, 8.505, 9.337], ["Si", 0.887, 2.448, 9.443], ["Si", 0.783, 10.006, 9.443], ["Si", 4.179, 9.981, 9.468], ["Si", -2.51, 10.2, 9.688], ["Si", -2.51, 6.864, 10.005], ["Si", 4.179, 7.076, 10.027], ["Si", 0.742, 6.973, 10.078], ["Si", -5.763, 6.973, 10.078], ["Si", -4.19, 4.976, 10.746], ["Si", -0.83, 4.976, 10.746], ["Si", 2.331, 5.059, 10.761], ["Si", -0.662, 12.618, 10.761], ["Ni", 0.864, 3.462, 11.416], ["Ni", 0.806, 11.021, 11.416], ["Ni", -2.51, 3.527, 11.483], ["Si", -0.822, 1.972, 11.493], ["Si", 2.491, 9.531, 11.493], ["Ni", 2.434, 7.288, 11.577], ["Ni", 5.924, 7.288, 11.577], ["Si", -0.862, 9.378, 11.623], ["Si", -4.158, 9.378, 11.624], ["Ni", -4.027, 7.113, 11.636], ["Ni", -0.993, 7.113, 11.636], ["N", -2.51, 10.133, 11.654], ["Ni", 4.179, 5.611, 11.778], ["Ni", 2.287, 12.407, 13.004], ["Ni", -0.618, 4.848, 13.004], ["Ni", 2.102, 4.879, 13.061], ["Ni", -0.433, 12.438, 13.061], ["Si", -5.811, 6.807, 13.077], ["Si", 0.791, 6.807, 13.077], ["Si", -2.51, 11.339, 13.112], ["Si", 4.179, 7.379, 13.111], ["Si", -2.51, 6.301, 13.19], ["Si", 4.179, 10.332, 13.568], ["Si", 0.908, 2.96, 13.627], ["Si", 0.761, 10.519, 13.627], ["Ni", -0.67, 1.147, 13.706], ["Ni", 2.339, 8.706, 13.706], ["Ni", -0.525, 8.566, 13.711], ["Ni", -4.495, 8.566, 13.711], ["Ni", 2.747, 3.35, 14.981], ["Ni", -1.078, 10.909, 14.981], ["Ni", -0.871, 3.352, 15.082], ["Ni", 2.54, 10.911, 15.082], ["Si", -4.198, 5.664, 15.181], ["Si", -0.821, 5.664, 15.181], ["Ni", -2.51, 7.241, 15.212], ["Si", 2.565, 5.66, 15.22], ["Si", -0.896, 13.219, 15.22], ["Ni", 0.872, 7.222, 15.285], ["Ni", -5.892, 7.222, 15.285], ["Ni", 4.179, 7.287, 15.292], ["Si", -4.164, 8.747, 15.902], ["Si", -0.856, 8.747, 15.901], ["Si", 2.48, 8.776, 15.978], ["Si", -0.811, 1.217, 15.978], ["Si", 0.916, 3.116, 16.552], ["Si", 0.753, 10.675, 16.552], ["Si", -2.51, 3.108, 16.642], ["Si", -2.51, 10.619, 16.685], ["Si", -2.51, 6.145, 17.211], ["Si", 0.853, 6.174, 17.246], ["Si", 0.816, 13.733, 17.246], ["Si", 4.179, 6.176, 17.278], ["Ni", -0.806, 4.6, 17.38], ["Ni", 2.475, 12.159, 17.38], ["Ni", -0.846, 12.16, 17.411], ["Ni", 2.516, 4.601, 17.411], ["Ni", -5.822, 8.473, 17.507], ["Ni", 0.802, 8.473, 17.507], ["Ni", -2.51, 8.417, 17.509], ["Ni", 4.179, 8.459, 17.518], ["Ni", -4.18, 6.811, 18.819], ["Ni", -0.84, 6.811, 18.819], ["Ni", 2.497, 6.834, 18.842], ["Ni", 5.861, 6.834, 18.842], ["Ni", 0.858, 3.104, 18.875], ["Ni", 0.812, 10.663, 18.875], ["Ni", -2.51, 3.1, 18.893], ["Ni", -2.51, 10.661, 18.916], ["Si", 2.49, 9.094, 19.051], ["Si", -0.821, 1.535, 19.051], ["Si", -4.172, 9.07, 19.067], ["Si", -0.848, 9.07, 19.067], ["Si", 2.501, 12.165, 19.646], ["Si", -0.832, 4.606, 19.646], ["Si", 2.507, 4.623, 19.672], ["Si", -0.837, 12.182, 19.672], ["Si", 0.844, 14.1, 20.391], ["Si", 0.826, 6.541, 20.391], ["Si", 4.179, 6.549, 20.39], ["Si", -2.51, 6.531, 20.381], ["Si", 0.842, 2.077, 21.019], ["Si", 0.828, 9.636, 21.019], ["Si", 4.179, 9.631, 21.022], ["Si", -2.51, 9.634, 21.036], ["Ni", 5.856, 8.059, 21.179], ["Ni", -0.843, 8.048, 21.182], ["Ni", 2.502, 8.059, 21.179], ["Ni", -4.178, 8.048, 21.182], ["Ni", 0.837, 11.888, 21.228], ["Ni", 0.833, 4.329, 21.228], ["Ni", -2.51, 11.893, 21.236], ["Ni", -2.51, 4.325, 21.221], ["Ni", -0.836, 2.724, 22.597], ["Ni", -0.838, 10.287, 22.603], ["Ni", 2.505, 10.283, 22.597], ["Ni", -4.182, 10.287, 22.603], ["Ni", 0.838, 14.114, 22.655], ["Ni", 0.832, 6.555, 22.655], ["Ni", 4.179, 6.557, 22.654], ["Ni", -2.51, 6.552, 22.65], ["Si", -0.836, 12.54, 22.814], ["Si", -0.84, 4.975, 22.811], ["Si", 2.505, 4.981, 22.814], ["Si", -4.18, 4.975, 22.811]], "upper_crystal": {"fills_the_heights_above_A": 23.128, "vectors_A": [[-3.3447, 0.0, 0.0], [0.0, -7.5588, 0.0], [0.0, 3.4559, 3.7655]], "atoms_A": [["Ni", 7.524, 3.102, 18.893], ["Ni", 5.852, 6.828, 18.835], ["Ni", 5.852, 8.055, 21.178], ["Ni", 7.524, 4.329, 21.236], ["Si", 7.524, 6.178, 17.257], ["Si", 5.852, 4.618, 19.676], ["Si", 5.852, 4.979, 22.814], ["Si", 7.524, 6.538, 20.395]]}}, "notes_on_the_results": {"doubts": ["Few or none of the search's random starts led straight to this form, so a lower one may well exist."]}, "run_times": ["r²SCAN relaxation between two leads, in our DFT code (148 atoms): 13 s on one H200.", "r²SCAN relaxation of a bicrystal and its third vector, in our DFT code, 2 runs (224 to 225 atoms): 169 to 371 s each on 32 vCPUs (AMD EPYC 9755).", "r²SCAN relaxation between two leads, in our DFT code (297 atoms): 736 s on 32 vCPUs (AMD EPYC 9755).", "r²SCAN transmission in our DFT code (425 atoms): 616 s on one H100.", "PBEsol transmission in our DFT code (425 atoms): 1,244 s on one H100.", "LAK transmission in our DFT code (425 atoms): 788 s on one H100.", "r²SCAN transmission in our DFT code (212 atoms): 4,296 s on 32 vCPUs (AMD EPYC 9755).", "PBEsol transmission in our DFT code (212 atoms): 5,462 s on 32 vCPUs (AMD EPYC 9755).", "LAK transmission in our DFT code (212 atoms): 4,368 s on 32 vCPUs (AMD EPYC 9755)."]}